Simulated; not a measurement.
{"formula": "SbAsSe3", "space_group": "Pnma", "property": "point defect", "of": {"defect": "Ge on As's site"}, "method": {"name": "HSE06 supercell at one k-point, with the atoms held where r²SCAN+rVV10 left them after a search in PBEsol, and corrected for its size", "program": "VASP 6.6.1, with our DFT code for the band gap and the permittivities, and pydefect 0.10.1 for the correction"}, "notes": ["Charges from +1 to −1 were calculated, in a supercell of 60 atoms whose images lie 9.6 Å apart. There, at one mean-value k-point, away from Γ, VASP relaxed nine defect structures with PBEsol, and then, with r²SCAN+rVV10, the best at each charge that the defect held. A relaxation stops, often at its first step in the second functional, once it is predicted to gain under 4 meV more in the first or 8 meV in the second, and that gain is counted. One that runs out of steps may have up to 50 meV left. The size correction (after Kumagai and Oba) uses a static permittivity of 23 to 132 by axis.", "Only the nearest neighbours are listed, so longer bonds may be left out.", "The remaining notes are on the crystal's structure and ground state.", "Without spin–orbit coupling, a narrow gap in r²SCAN+rVV10 of a compound of Sb, Te, Hg or Tl can be too wide as well as too narrow."], "caution": "Some of these results are doubtful; see the notes after them.", "structure": {"cell": {"a": 9.62, "b": 3.872, "c": 13.866}, "sites": [["Sb", "4c", 0.0293, 0.25, 0.1361], ["As", "4c", 0.1468, 0.25, 0.555], ["Se", "4c", 0.1656, 0.25, 0.9725], ["Se", "4c", 0.2991, 0.25, 0.7099], ["Se", "4c", 0.5023, 0.25, 0.1199]], "relaxed_in": "r²SCAN+rVV10", "starting_structure": "a calculated one from the Alexandria database"}, "values": {"host_band_gap_eV": 0.93, "stable_charges": [1, -1], "further_charges_may_be_stable": true, "transition_levels": [{"charges": "+1/-1", "above_valence_band_eV": 0.46, "below_conduction_band_eV": 0.47}]}, "ground_state": {"method": "r²SCAN+rVV10", "program": "our DFT code", "energy_above_hull_meV_per_atom": 14, "magnetic_order": "none"}, "notes_on_the_results": {"notes": ["VASP then ran HSE06 on three of the defect's structures and on the perfect cell, with the atoms held. Those are the states that were stable in r²SCAN or might become so, and the hybrid hasn't tested any other charge. The valence-band top is the perfect cell's highest level, moved by r²SCAN's step from its k-point to the true top, and the gap of 0.9 eV is HSE06's by our DFT code. These values leave out spin–orbit coupling, which narrows the ground state's gap by 0.03 eV.", "As the Fermi level rises through the gap, the defect's charge goes from +1 to −1. (+1/−1) lies 0.46 eV above the valence-band top and 0.47 eV below the conduction-band bottom. It takes more than one electron at once, but there the charge 0 lies 0.03 eV higher, so near that a negative U isn't shown.", "Counting from the valence-band top, the study from r²SCAN+rVV10's energies, in the same gap, has (+1/−1) at 0.42 eV. Not all of that study's levels are settled.", "At a charge of −1, it has 6 Se at 2.64 to 2.92 Å, where As had 6 Se at 2.57 to 2.88 Å. At a charge of +1, it has 6 Se at 2.52 to 2.80 Å, where As had 6 Se at 2.57 to 2.88 Å."], "on_the_method": {"known_error": "Twenty donors' levels were 0.13 eV from measured ones on average, but the eight deeper than 0.1 eV were 0.3 off and the worst 1.2."}}, "run_times": {"this_property": ["Our DFT code, r²SCAN single point, 2 runs (20 atoms): 14 s (20 k-points) and 42 s (72 k-points) on 4 vCPUs.", "Our DFT code, r²SCAN single point with band energies (20 atoms, 48 k-points, bands at 75 k-points): 3 s on one H100 GPU.", "Our DFT code, r²SCAN single point with band energies, 4 runs (20 atoms, 48 k-points): from 17 s (bands at 17 k-points) to 67 s (bands at 24 k-points) on 4 vCPUs, summing to 2.1 min.", "Our DFT code, HSE06 single point with band energies (20 atoms, 32 k-points, bands at 9 k-points): 10 min on 32 vCPUs (Intel Xeon).", "Our DFT code, r²SCAN single point with band energies (20 atoms, 48 k-points, bands at 4 k-points): 35 s on 4 vCPUs (Intel Xeon 6975P-C).", "Our DFT code, r²SCAN DFPT Γ-point phonons, permittivity and Born charges with their ground state (20 atoms, 72 k-points, further k-points of its own for the field's response): 14 s on one H100 GPU.", "pydefect, finite-size charge corrections, 10 runs: 2 to 4 s each on 4 vCPUs (AMD EPYC), summing to 26 s.", "Its runs, timed or not, include those on the perfect crystal, and the semilocal search for the defect's structures."]}}